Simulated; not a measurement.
{"formula": "Mg2CrV3O8", "space_group": "R-3", "property": "magnetic ground state among collinear orders", "method": {"name": "r²SCAN+U (U = 1 eV on Cr and 1 eV on V)", "program": "dft", "known_error": "On oxides and halides with a U in our tests, it told rightly whether a magnet has a net moment or is an antiferromagnet in 158 of 184, missed measured ordered moments by 0.3 μB on average, and gave an order to 10 of 11 that really have none. Its competing phases and elements may have used one too. Put on one zero, their energies agreed within 0.13 meV per atom in nine of ten, but about one magnetic run in fifty ended in another state."}, "notes": ["The moments are spins alone, and a site's is that within a sphere whose radius is about 0.4 of its atom's shortest bond.", "In our tests on oxides, the gap in r²SCAN with a U missed measured ones by 0.5 eV on average, and was about as often too wide as too narrow.", "With a U, an order of the d orbitals can distort a crystal far more than it really does."], "caution": "Some of these results are doubtful; see the notes after them.", "structure": {"cell": {"a": 5.946, "c": 14.558}, "sites": [["Mg", "6c", 0, 0, 0.3745], ["Cr", "3a", 0, 0, 0], ["V", "9d", 0.5, 0, 0.5], ["O", "6c", 0, 0, 0.2388], ["O", "18f", 0.0274, 0.5053, 0.7516]], "relaxed_in": "r²SCAN+U (U = 1 eV on Cr and 1 eV on V)", "starting_structure": "a guess, made by putting other elements into another crystal's structure, and relaxing or resizing it with learned potentials"}, "values": {"magnetic_order": "ferrimagnetic", "kind_of_order_is_decided_in_this_method": true, "net_moment_μB_per_formula_unit": 3.0, "magnetisation_T": 0.24, "site_moments_μB": {"Cr": -2.41, "V": 1.53}, "list_of_orders": [{"order": "the ground state's order (spins opposed in none of the V–V pairs at 2.96 Å, all of the Cr–V pairs at 2.99 Å and none of the V–V pairs at 5.13 Å)", "energy_meV_per_magnetic_atom": -19.5}, {"order": "spins opposed in 1/3 of the V–V pairs at 2.96 Å, 5/6 of the Cr–V pairs at 2.99 Å and 2/3 of the V–V pairs at 5.13 Å", "energy_meV_per_magnetic_atom": -14.6}, {"order": "spins opposed in none of the V–V pairs at 2.96 Å, half of the Cr–V pairs at 2.99 Å and none of the V–V pairs at 5.13 Å", "energy_meV_per_magnetic_atom": -10.6}, {"order": "parallel spins", "energy_meV_per_magnetic_atom": 0}]}, "ground_state": {"method": "r²SCAN+U", "program": "dft", "energy_above_hull_meV_per_atom": 2}, "notes_on_the_results": {"notes": ["By their coarse meshes of k-points, the list's energies can be several meV off.", "The crystal's structure is within 0.1 Å of space group R-3m.", "The crystal's relaxation began in space group R-3m with 14 atoms in the primitive cell, and didn't keep that symmetry.", "Spins are opposed in all of the Cr–V pairs at 2.97 Å and in none of the V–V pairs at 2.97 Å.", "This is the lowest state found from ten collinear starts. The list's distances and energies, per Cr or V atom, are from rougher runs with fewer k-points, on the structure relaxed from parallel spins. With the two compared states relaxed and with the full k-points, this state lies 23 meV per Cr or V atom below parallel spins. The list leaves out further states, from −7.6 up.", "The electrons with a U may settle in several states, and this is the lowest that a search found in this cell. The orbitals with a U have less symmetry than the starting structure, and the atoms were free to follow."]}}